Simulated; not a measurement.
{"formula": "NpMo2O6", "space_group": "P4_2/mnm", "property": "effective masses", "method": {"name": "r²SCAN+U without spin–orbit coupling or phonons, as the bare bands' conductivity masses, averaged over each edge's carriers at 300 K", "program": "The DFT code and BoltzTraP2 26.3.1", "known_error": "We have no test on magnets or on bands as narrow as its electrons', whose masses depend strongly on the functional and the U, and whose real carriers often hop as small polarons."}, "notes": ["A carrier's mass is the harmonic mean over directions.", "The distance to the next band is the least at one k-point, among the states within 0.1 eV of the edge.", "A density-of-states mass is that of one band with both spins which would hold as many carriers.", "The moments are held in their order, which a real crystal may have lost at 300 K. Another order, even of nearly the same energy, can halve or double a heavy mass.", "These masses can depend strongly on the U, and with the same U two codes differed by a quarter in one of our tests. Real carriers in such a crystal may hop as small polarons, which are left out.", "In reality an actinide's 5f bands are much changed by spin–orbit coupling and by correlation, which are left out, so the figures for any edge that is made of them are only a rough guide.", "The remaining notes are on the crystal's structure and ground state.", "A partly filled 5f shell has several states in r²SCAN, and a calculation can end in one that is up to 0.1 eV per atom above the lowest, with another gap and another ranking of the magnetic orders.", "The ground state's moments on neptunium are the spins alone, without the orbital moments that spin–orbit coupling brings. The real moments on neptunium, and their order, may be quite different, or they may vanish.", "r²SCAN puts the filled 5f levels of neptunium too high and the empty ones too low, so the real gap may be much wider than r²SCAN's, as it was by 1.5 to 2 eV in our tests of three dioxides.", "r²SCAN+U can choose the wrong magnetic order, or give one to a crystal that really has none."], "caution": "Some of these results are doubtful; see the notes after them.", "structure": {"cell": {"a": 4.835, "c": 9.808}, "sites": [["Np", "2a", 0, 0, 0], ["Mo", "4e", 0, 0, 0.3327], ["O", "4f", 0.3094, 0.3094, 0], ["O", "8j", 0.3051, 0.3051, 0.3323]], "relaxed_in": "r²SCAN+U (U = 2.7 eV on Mo)", "starting_structure": "a calculated one from the Alexandria database"}, "values": {"electron_mass_mₑ": 10, "electron_masses_by_direction_mₑ": {"in the ab plane": 10, "along c": 11}, "electron_density_of_states_mass_mₑ": 15, "effective_density_of_conduction_states_at_300_K_per_cm3": 1.5e+21, "conduction_bottom_at": "M", "distance_to_the_next_conduction_band_of_its_spin_eV": 0.0, "distance_to_the_conduction_bottom_of_the_other_spin_eV": 0.58, "hole_mass_mₑ": 1.6, "hole_masses_by_direction_mₑ": {"in the ab plane": 1.4, "along c": 2.1}, "hole_density_of_states_mass_mₑ": 3.0, "effective_density_of_valence_states_at_300_K_per_cm3": 1.3e+20, "valence_top_at": "X", "distance_to_the_next_valence_band_of_its_spin_eV": 0.0, "distance_to_the_valence_top_of_the_other_spin_eV": 2.45}, "ground_state": {"method": "r²SCAN+U", "program": "dft", "energy_above_hull_meV_per_atom": 78, "magnetic_order": "ferromagnetic"}, "notes_on_the_results": {"notes": ["Two bands of one spin meet at the conduction bottom, to within 5 meV.", "Two bands of one spin meet at the valence top, to within 5 meV.", "HSE06 leaves no gap, so the real crystal may be a semimetal without these band edges.", "The remaining notes are on the crystal's structure and ground state.", "A U works against bonds between atoms of Mo or W, and favours moments in their place. In this crystal, atoms of Mo or W have moments, and their polyhedra share edges or faces. Not all such neighbours really bond. But if these do, their moments, their couplings and the gap may be false, and a form with shorter bonds may be more stable. An oxide may also seem much more stable than it is: of 36 with such moments, the U lowered the energy above the hull in 28, and by over 100 meV per atom in 11."]}, "run_times": {"this_property": ["r²SCAN+U single point with band energies, 7 runs (18 atoms, 192 k-points, spin-polarised): from 42 s (bands at 32 k-points) to 1.9 min (bands at 320 k-points) on 16 vCPUs (Intel Xeon), summing to 8.2 min.", "BoltzTraP2, band interpolation and Boltzmann transport (18 atoms, 12 bands, 577 irreducible k-points): 20 s on 4 vCPUs (AMD EPYC).", "Together these used 2.2 vCPU-hours."]}}